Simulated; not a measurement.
{"formula": "Tl3VS4", "space_group": "I-43m", "property": "relaxed structure and ground state", "method": {"name": "rev-vdW-DF2", "program": "VASP 6.6.1", "in_general": "The crystal is relaxed with density functional theory in VASP, a plane-wave PAW code, using rev-vdW-DF2, a nonlocal van der Waals functional, with spin. DFT starts from a learned potential's guess (PET-MAD or PET-OMat) where that lies near the starting structure, and from the starting structure too where the guess goes far. A few collinear magnetic orders are tried wherever a moment survives, and the relaxation keeps the starting symmetry unless such an order lowers it. All this is at 0 K, for perfectly ordered crystals, without zero-point energy, spin–orbit coupling or a Hubbard U. VASP gives the energies, forces and stresses, and our own optimiser moves the atoms and the cell, with the stress corrected for the finite cutoff.", "caveats": ["Spin–orbit coupling, which is left out, may narrow this gap. In our tests on 202 insulators with thallium, pooled over methods from PBE and r²SCAN to hybrids and G₀W₀, it took 0.15 eV off the gap in the median, and up to 1.0."]}, "structure": {"cell": {"a": 7.545}, "sites": [["Tl", "6b", 0, 0.5, 0.5], ["V", "2a", 0, 0, 0], ["S", "8c", 0.1656, 0.1656, 0.1656]], "relaxed_in": "rev-vdW-DF2", "starting_structure": "a measured one from the Crystallography Open Database", "before_relaxation": {"space_group": "I-43m", "cell": {"a": 7.504}, "sites": [["Tl", "6b", 0, 0.5, 0.5], ["V", "2a", 0, 0, 0], ["S", "8c", 0.167, 0.167, 0.167]]}}, "values": {"volume_Å3_per_atom": 26.84, "density_g_per_cm3": 6.13, "formation_energy_eV_per_atom": -0.653, "band_gap_eV": 1.9, "least_direct_gap_eV": 1.9, "magnetic_order": "none"}, "measured": ["Measured at an unlisted temperature: a = 7.504 Å (Comptes Rendus Hebdomadaires des Seances de l'Academie des Sciences, Serie C, Sciences Chimiques 287, 47, 1978; COD 1530958). The relaxed volume is 1.6% larger. In the measured cell, the relaxed fractional coordinates put every atom within 0.02 Å of its measured place."], "notes_on_the_results": {"notes": ["Relaxed Tl₃VS₄: space group I-43m, 8 atoms in the primitive cell, 26.84 Å³ per atom, 6.13 g/cm³", "Neighbours: Tl has 4 S at 3.08 Å, 4 Tl at 3.77 Å and 2 V at 3.77 Å. V has 4 S at 2.16 Å [VS₄ tetrahedron]. S has 1 V at 2.16 Å and 3 Tl at 3.08 Å.", "Formation energy: −0.653 eV per atom, from hcp Tl (space group P6_3/mmc), bcc V (space group Im-3m) and orthorhombic S₈ (space group Fddd).", "Magnetism: no moments survive from a start with parallel spins.", "Band gap (rev-vdW-DF2): 1.90 eV, direct, at N. Spin–orbit coupling, which is left out, may narrow this gap. In our tests on 202 insulators with thallium, pooled over methods from PBE and r²SCAN to hybrids and G₀W₀, it took 0.15 eV off the gap in the median, and up to 1.0."]}, "run_times": {"this_calculation": ["VASP, rev-vdW-DF2 single point (8 atoms, 3×3×3 k-mesh, spin-polarised, light settings): 53 s on 16 vCPUs (AMD EPYC).", "The learned potential PET-OMat, finite-difference Hessian to precondition DFT's relaxation, 2 runs (8 atoms): 11 s each on 4 vCPUs (AMD EPYC).", "VASP, rev-vdW-DF2 relaxation, 2 runs (8 atoms): 81 s (3×3×3 k-mesh, 4 steps) and 1.7 min (5×5×5 k-mesh, 3 steps) on 16 vCPUs.", "VASP, rev-vdW-DF2 single point with band energies (8 atoms, 4×4×4 k-mesh, bands at 59 k-points): 93 s on 16 vCPUs (Intel Xeon).", "Together these used 89 vCPU-minutes."]}}